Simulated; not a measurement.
{"formula": "Cu2ZnO4", "space_group": "I4_1/a", "property": "refractive index and optical absorption", "method": {"name": "r²SCAN by independent particles, moved to HSE06's gap, without excitons, local fields, phonons or spin–orbit coupling", "program": "dft"}, "notes": ["The onsets share the error of HSE06's gap. In our one test on a compound with trivalent Cu, Ag or Au, the mixed-valent AgO, HSE06's gap was a few tenths of an eV narrower than the measured one, though it often overstates other metals' gaps between d levels.", "The remaining notes are on the crystal's structure and ground state.", "The gap of an oxide of Zn, Cd, In or tetravalent Sn in r²SCAN is often half the real one."], "caution": "Some of these results are doubtful; see the notes after them.", "values": {"refractive_index_at_long_wavelengths": 2.93, "electronic_permittivity": 8.59, "refractive_index_at_589_nm": 3.67, "refractive_index_at_589_nm_by_polarisation": {"across c": 3.47, "along c": 4.04}, "birefringence_at_long_wavelengths": 0.508, "birefringence_at_589_nm": 0.567, "abbe_number": null, "onset_of_direct_absorption_at_1_per_μm_eV": 2.08, "onset_above_band_gap_eV": 0.06, "onset_of_direct_absorption_at_10_per_μm_eV": 2.31, "direct_absorption_at_589_nm_per_μm": 1.6, "efficiency_of_an_ideal_solar_cell_0.5_μm_thick_by_direct_absorption_percent": 20.2}, "structure": {"origin_choice": 2, "cell": {"a": 5.338, "c": 9.486}, "sites": [["Cu", "8c", 0, 0, 0], ["Zn", "4b", 0, 0.25, 0.625], ["O", "16f", 0.1661, 0.0462, 0.8327]], "relaxed_in": "r²SCAN", "starting_structure": "a calculated one from the Materials Project"}, "ground_state": {"method": "r²SCAN", "program": "dft", "energy_above_hull_meV_per_atom": 71, "magnetic_order": "none"}, "notes_on_the_results": {"notes": ["The shift to HSE06's gap, of 1.11 eV, is probably set by d or f levels. It would then be false for the other transitions, and this spectrum far from the real one.", "Every transition is moved up by 1.11 eV, which makes the least direct gap 2.05 eV, as in HSE06. The band gap in HSE06 is 2.02 eV, and without phonons nothing is absorbed between the two.", "The transition across r²SCAN's least direct gap, at Γ, is forbidden or nearly so: its Kane energy 2|p|²/m is under 0.01 eV. The first transition at that point whose mean Kane energy is 1 eV or more lies 2.81 eV higher.", "The polarisations' onsets lie close together: their spread, from where one reaches 1 per μm to where all do, is 0.06 eV.", "Up to 9 eV, the mean ε₂, smoothed by 0.1 eV, has a peak of 19 at 3.8 eV.", "Light of 589 nm lies above the direct gap, so the index there is the real part of a complex one, which we haven't tested and which can change fast with the wavelength. The mean index rises by 0.2974 from 656 to 486 nm, for an Abbe number of 9.0, which doesn't count, since the crystal absorbs at or near those wavelengths.", "Sunlight (AM1.5G) offers 14.2 mA/cm² above the band gap of 2.02 eV, of which a film 500 nm thick on a mirror, with no reflection at its front, absorbs 12.8. With only the radiative loss of a perfect absorber with that gap, a film's efficiency would be 20.2%. That is as uncertain as the absorption near the edge.", "The shift exceeds the gap that it corrects, so the strength of the absorption near the edge is uncertain.", "If this gap lies between the filled and the empty d levels of Cu, HSE06 may overstate it, since in pyrite it sets such levels over 1 eV farther apart than GW does (Zhang and Jiang, 2021, Front. Chem. 9, 747972). The onsets would then be too high, and the index too low.", "In hindsight, the test on AgO probably shows no error of HSE06's.", "The remaining notes are on the crystal's structure and ground state.", "The crystal lies 71 meV per atom above another structure of this formula, one from the Materials Project in space group Fd-3m."], "on_the_method": {"known_error": "In our test on pyrite, in which so large a shift was set by d levels, this method put the edge of absorption over 1 eV too high."}}, "run_times": {"this_property": ["HSE06 single point with band energies (14 atoms, 5×5×5 k-mesh, bands at 6 k-points): 31 s on 16 vCPUs (AMD EPYC).", "r²SCAN single point with independent-particle optics (14 atoms, 245 k-points, 108 bands, k·p interpolation between the k-points): 33 s on 4 vCPUs (AMD EPYC).", "r²SCAN single point with independent-particle optics (14 atoms, 245 k-points, 1 k-point for the optics, 18 empty bands): 14 s on 4 vCPUs (AMD EPYC).", "Together these used 11 vCPU-minutes."]}}